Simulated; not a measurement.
{"formula": "AgMnTe3", "space_group": "R-3", "property": "plasma frequency and Fermi velocity", "method": {"name": "r²SCAN+rVV10", "program": "The DFT code and BoltzTraP2 26.3.1", "known_error": "In our tests on 28 metals, its plasma frequencies missed the measured ones by 13% in the median and were mostly too high, most of all in the magnets Fe and FeSn, at 1.7 and 2.6 times the measured."}, "notes": ["BoltzTraP2 interpolated the bands from 2940 irreducible k-points. The sums over the Fermi surface are at 300 K, without spin–orbit coupling. The plasma frequency is Drude's, unscreened. All electrons are taken to have one mean free path λ, which isn't calculated. Correlations that make electrons heavier are left out.", "These are the figures of the magnetic order that is given, and can change much with that order.", "The remaining notes are on the crystal's structure and ground state.", "r²SCAN+rVV10 can give a metal moments that are too large, or that the real one lacks, and can choose the wrong order."], "structure": {"cell": {"a": 7.116, "c": 17.97}, "sites": [["Ag", "6c", 0, 0, 0.135], ["Mn", "6c", 0, 0, 0.336], ["Te", "18f", 0.0041, 0.3699, 0.9185]], "relaxed_in": "r²SCAN+rVV10", "starting_structure": "a calculated one from the Alexandria database"}, "values": {"plasma_frequency_eV": 3.04, "rms_fermi_velocity_1e5_m_per_s": 4.24, "resistivity_times_mean_free_path_1e-16_ohm_m2": 24.5, "lowest_plasma_frequency_eV": 2.86, "highest_plasma_frequency_eV": 3.37, "resistivity_times_mean_free_path_along_best_axis_1e-16_ohm_m2": 21.0, "resistivity_times_mean_free_path_along_worst_axis_1e-16_ohm_m2": 26.6, "spin_polarisation_of_current_percent": 27}, "ground_state": {"method": "r²SCAN+rVV10", "program": "dft", "energy_above_hull_meV_per_atom": 91, "magnetic_order": "ferromagnetic"}, "notes_on_the_results": {"notes": ["The plasma frequency is 2.86 eV in the ab plane and 3.37 along c, with a root mean square of 3.04.", "The resistivity times λ is 26.6 × 10⁻¹⁶ Ω m² in the ab plane and 21.0 along c, with a harmonic mean of 24.5.", "The mean plasma frequency is 2.42 eV for the majority spin and 1.84 eV for the minority spin, which add in squares. In these sums the two spins have 0.28 and 0.24 states per eV and atom, with root-mean-square velocities of 4.61 and 3.77 × 10⁵ m/s. With one relaxation time, the current's spin polarisation is 27%, in favour of the majority spin."]}, "run_times": {"this_property": ["r²SCAN+rVV10 single point with band energies, 15 runs (10 atoms, 392 k-points, spin-polarised): from 29 s (bands at 125 k-points) to 1.9 min (bands at 320 k-points) on 16 vCPUs, summing to 16 min.", "BoltzTraP2, band interpolation and Boltzmann transport, 5 runs (10 atoms, 11 bands): from 4 s (56 irreducible k-points) to 49 s (2,940 irreducible k-points) on 4 vCPUs (Intel Xeon), summing to 73 s.", "Together these used 4.3 vCPU-hours."]}}